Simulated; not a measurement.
{"formula": "CaPdCu2Ga4", "space_group": "R-3m", "property": "orbital make-up of the electronic states", "method": {"name": "r²SCAN, with Löwdin's projections of the states", "program": "our DFT code", "known_error": "In our tests on 61 crystals, our DFT code and VASP agreed within 0.05 eV on a centre and 1 point on a share nine times in ten, but another choice of orbitals often changes a share by 10 to 60% of itself, and typically moves a centre by 0.1 eV, or by 0.3 for an early metal's d and 0.7 for a metal's p."}, "notes": ["Our DFT code projects the states on free atoms' orbitals, made orthogonal by Löwdin's method, and our own script averages over energy, so counts and shares are approximate.", "A shell's centre is the mean energy of the middle 80% of its filled states, over all its element's atoms, and its marks are the means around their 10% and 90% points. Its count includes its share of the bonds, so a formally empty shell has one too.", "Energies are from the Fermi level, and states are counted down to −12 eV, or −17 for Ga 4s and Ga 4p. A shell may have gaps between its marks, so its centre is a mean and needn't be a level. Weight in a distant band can pull a mark far out, and the centre too.", "Densities of states are of both spins, and are converged to about 5%, except beside narrow peaks and in dips. Those at the Fermi level are averaged over about 0.1 eV, so beside a steep edge they take in its tail.", "The rest of the states lies in shells that aren't named, such as most elements' outer s, or in no orbital, as between the atoms. Most metals' empty p shells aren't projected on, so their neighbours' counts and shares take in part of that weight.", "The empty d shell of Ca is projected on for the shares, and not for the counts.", "The d shell of Ca is wide enough to take in part of the neighbours' states, so its weight at the Fermi level can be too high."], "structure": {"cell": {"a": 4.143, "c": 27.628}, "sites": [["Ca", "3a", 0, 0, 0], ["Pd", "3b", 0, 0, 0.5], ["Cu", "6c", 0, 0, 0.2322], ["Ga", "6c", 0, 0, 0.126], ["Ga", "6c", 0, 0, 0.4039]], "relaxed_in": "r²SCAN", "starting_structure": "a calculated one from the Alexandria database"}, "values": {"filled_shells": {"Pd 4d": {"electrons_per_atom": 9.3, "centre_eV": -3.77, "lower_mark_eV": -5.9, "upper_mark_eV": -2.0}, "Cu 3d": {"electrons_per_atom": 9.7, "centre_eV": -3.52, "lower_mark_eV": -4.5, "upper_mark_eV": -2.6}, "Ga 4s": {"electrons_per_atom": 1.3, "centre_eV": -6.43, "lower_mark_eV": -9.7, "upper_mark_eV": -1.5}, "Ga 4p": {"electrons_per_atom": 2.4, "centre_eV": -3.39, "lower_mark_eV": -8.0, "upper_mark_eV": -0.6}}, "states_at_the_fermi_level_per_eV_per_atom": 0.31, "mean_states_per_eV_per_atom_in_ranges_from_the_fermi_level": {"−1.5 to 0 eV": 0.39, "−0.3 to 0 eV": 0.31, "0 to 0.3 eV": 0.32, "0 to 1.5 eV": 0.25}, "shares_at_the_fermi_level_percent": {"Ga 4p": 56, "Ca 3d": 13, "Pd 4d": 10, "Cu 3d": 8, "Ga 4s": 7, "the rest": 7}, "states_at_the_fermi_level_per_eV_per_atom_of_its_element": {"Ca 3d": 0.31, "Pd 4d": 0.24, "Cu 3d": 0.094, "Ga 4s": 0.043, "Ga 4p": 0.35}}, "ground_state": {"method": "r²SCAN", "program": "our DFT code", "energy_above_hull_meV_per_atom": 100, "magnetic_order": "none"}, "notes_on_the_results": {"notes": ["Within 1.5 eV of the Fermi level the density of states, per eV and atom and averaged over about 0.1 eV, is highest (0.64) at the lower end of that range. Within 1.5 eV of the Fermi level it is lowest (0.19) at +1.45 eV."]}, "run_times": {"this_property": ["Our DFT code, r²SCAN single point with density of states, 2 runs (8 atoms, 10×10×10 k-mesh, 18×18×18 k-mesh for the density of states): 18 to 33 s each on 16 vCPUs.", "Of these, the runs added for the analysis of the shells (methods run: r²SCAN) used 4.8 vCPU-minutes.", "Of these, the runs added for the analysis of the Fermi level (methods run: r²SCAN) used 8.8 vCPU-minutes.", "A calculation may also rest on runs that weren't added for it."]}}